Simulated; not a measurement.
{"formula": "Tl2Ni(SeO3)2", "space_group": "C2/m", "property": "Bader charges", "method": {"name": "r²SCAN+U+rVV10 (U = 2.4 eV on Ni), with Bader's analysis of the density", "program": "our DFT code", "known_error": "In our tests on over 100 crystals, our DFT code's and VASP's mean charges of an element differed by 0.01 e in the median, and by about 0.3 e at most, in perchlorates, where our DFT code's match a calculation with all the electrons."}, "notes": ["A Bader charge is not an oxidation state: in a salt it's usually smaller, and in an alloy it also counts how the atoms share the space.", "Our own script averages the atoms' charges, and gives any maximum of the density on a bond between two like atoms of a non-metal or metalloid to those atoms.", "The values leave out spin–orbit coupling.", "The remaining notes are on the crystal's structure and ground state.", "In our tests on oxides of divalent Mn or Ni, the gap in r²SCAN with a U was mostly too narrow, by up to 1.8 eV.", "r²SCAN+U+rVV10 can choose the wrong magnetic order, or give one to a crystal that really has none."], "values": {"mean_charges_e": {"Tl": 0.76, "Ni": 1.37, "Se": 2.02, "O": -1.15}, "mean_basin_volumes_Å3": {"Tl": 27.9, "Ni": 12.6, "Se": 15.6, "O": 15.0}}, "structure": {"cell": {"a": 11.713, "b": 5.291, "c": 7.676, "beta": 127.16}, "sites": [["Tl", "4i", 0.1859, 0, 0.7351], ["Ni", "2a", 0, 0, 0], ["Se", "4i", 0.4514, 0, 0.6867], ["O", "4i", 0.3679, 0, 0.1379], ["O", "8j", 0.1023, 0.2514, 0.236]], "relaxed_in": "r²SCAN+U+rVV10 (U = 2.4 eV on Ni)", "starting_structure": "a calculated one from the Alexandria database"}, "ground_state": {"method": "r²SCAN+U+rVV10", "program": "our DFT code", "energy_above_hull_meV_per_atom": 119, "magnetic_order": "antiferromagnetic"}, "run_times": {"this_property": ["Our DFT code, r²SCAN+U+rVV10 single point with Bader charges (22 atoms, 120 k-points, spin-polarised): 85 s on 16 vCPUs (Intel Xeon)."]}}